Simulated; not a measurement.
{"stack_from_the_bottom_up": "Cu(111) | about 12 H atoms per nm² | Cu(111)", "subject": "The electrical resistance and the adhesion of a join that holds foreign atoms, such as an etch, a precursor or the air leaves, as at the floor of a via in a chip's wiring.", "series": ["Conductors on both sides of about 12 H atoms per nm² (what changes is the conductor)", "H between two crystals of Cu(111) (what changes is its amount)", "About 12 foreign atoms per nm² between two crystals of Cu(111) (what changes is their element)"], "method": {"structure": "Plane-wave PAW r²SCAN in our DFT code, at 0 K, with a smooth cutoff centred on 510 eV and no spin–orbit coupling. The slab has 127 atoms and 66 Å², with vacuum beyond it and a dipole correction. Its crystals share one plane lattice, at which each bulk was relaxed along the normal. Each lead's outer planes keep that bulk's spacing, and the upper ones move as one block. The rest was relaxed with 12 k-points in the plane and 0.2 eV of Gaussian smearing, without spin.", "search": "The learned potentials PET-MAD-XS and PET-MAD proposed forms, in 720 relaxations and short anneals. Those varied each crystal's translation and twin, the foreign atoms' places, and the number of each lead's atoms at its face (by whole formula units), which come from or go to its bulk. 4 of 4 independent searches ended within 0.01 J/m² of PET-MAD's lowest. r²SCAN relaxed 13 forms, and the lowest that kept both leads' crystals whole is given, whose start PET-MAD had put 0.02 J/m² over its own. The faces, their orientation and the repeat were chosen, and the foreign atoms were kept at the join and from forming a gas's molecules, so their loss wasn't tried.", "resistance": "Landauer transmission at zero bias between two semi-infinite perfect crystals, from plane-wave PAW DFT in our DFT code, in r²SCAN, PBEsol and LAK (the meta-GGA of Lebeda, Aschebrock and Kümmel), all on one structure. The junction's potential comes from a slab of 247 atoms, with about 15 Å or more of each crystal, k-points that span 38 Å or more, a Gaussian smearing of 0.1 eV and no search for lower electronic states. Each crystal's potential comes from a bulk run of its own. The plane waves fade out smoothly around 510 eV in r²SCAN, 480 eV in PBEsol and 570 eV in LAK. The conductance per area, G, is averaged over the electrons' energies at 300 K, with the atoms at rest, and is summed over 74 inequivalent k-points in r²SCAN, on a fixed mesh of 12×12. With G₁ and G₂ the perfect crystals' ballistic conductances, the specific resistance is 1/G − (1/G₁ + 1/G₂)/2, a formula that takes the arriving electrons' directions to be randomised. 1 fΩ m² is 10⁻¹⁵ Ω m².", "adhesion": "The work of separation is the least that was found for a cut at the join, with the foreign atoms free to take any place on either face, so a fast crack may need more. The leads' atoms only relax after each such move, though that can rebuild a face. None comes from or goes to the bulk on parting, so the faces keep any vacancies of the join. The potentials relaxed 1,001 partings, and r²SCAN their best 6. Those came from two independent searches, whose works agreed within 0.01 J/m². They tried other places for the foreign atoms only in cuts that ran among them or within about a plane of the nearest, though then from any depth, and only relaxed the other cuts. Each half keeps the stack's plane lattice, and was shaken and relaxed by r²SCAN, with no other search for reconstructions. The energies are single points with 28 k-points and 0.15 eV of smearing, extrapolated to none, each with a search for lower electronic states, which tries other magnetic orders in r²SCAN only. PBEsol and RPBE use r²SCAN's structures, scaled evenly to their own mean volume of the two leads."}, "checks_and_errors": {"resistance": "This method missed its lab check. On sharp joins of 27 pairs of elemental metals, the main method differed from the resistances measured in cold, mostly sputtered multilayers by a factor of 1.8 on average, with 16 too high, and several off by over threefold. A magnet counted by a quarter of the sum of its two spins' resistances. Without the 4 pairs that mix most in those samples the mean factor was 1.6. Where two pairs' measurements differ by over 75%, it ordered them rightly 83% of the time. Through a layer of h-BN it was many orders of magnitude under the one measurement, whose transferred sheet may not have been in clean contact. We found no usable measurement for a conducting liner, a residue or a compound's join. As a second code, SIESTA with TBtrans repeated 88 of our smaller junctions in PBEsol, on the same structures and by the same formula. Of those, 53 had a liner or residue, and 81 were drawn at random. It gave no result on 2 more. It hadn't finished 2 more. Our DFT code's whole resistance differed from SIESTA's by a median 1.9%, and by at most 17%.", "adhesion": "Works of adhesion missed our lab check, on 12 similar pairs, nearly all with Cu. Clean cells at 0 K differed from the measurements, most of which were made hot, by 99% of their size on average (10 too high).", "our_tests_of_these_stacks": "In 12 stacks, longer leads with refined k-points moved the resistance by under 4%, but by 9% through graphene. In eight, denser k-points moved the work by under 1%. The structure is far less sure. Nearly tied forms have differed twofold in resistance. In ten such joins a repeat of 1.6 to 2 times the area, with nearly the same amount, changed the resistance by a median 11% and by up to 33%. It changed the work by a median 11% and by up to 43%, except that the weakest join's doubled. Those changes include any misses of the searches. In 12 drawn at random, a search of twice the effort from another seed ended over 0.01 J/m² lower twice and higher twice, by up to 0.09 J/m² (about 4% of a typical work). ", "limits": "A join with foreign atoms is in the lowest form that was found with the conductors' faces free to rearrange, and not as a process would leave it. Leads of one conductor are aligned or twinned, so their clean join has no ordinary grain boundary and little or no resistance, whereas two conductors' has its own. The repeat is too small for wide islands. Semilocal functionals can make an oxide or a halide conduct too well."}, "layers_in_r²SCAN": {"lower Cu": {"crystal": "fcc", "surface_cells": 12, "principal_strains_in_the_plane_percent": [0.0, 0.0], "strain_along_the_normal_percent": 0.0}, "H": {"atoms": {"H": 8}, "atoms_per_nm2": 12.0, "range_of_their_heights_A": 4.24}, "upper Cu": {"crystal": "fcc", "surface_cells": 12, "principal_strains_in_the_plane_percent": [0.0, 0.0], "strain_along_the_normal_percent": 0.0, "least_angle_between_its_closest_rows_and_those_of_the_crystal_below_deg": 0, "orientation": "the lower lead's"}, "the_conductor's_atoms_at_the_join_beyond_two_perfect_faces": -1}, "resistance": {"by_method": {"r²SCAN": {"specific_resistance_fOhm_m2": 0.268, "conductance_per_fOhm_m2": 0.8588, "perfect_crystal's_ballistic_conductance_per_fOhm_m2": 1.12, "percent_of_channels_reflected": 23.0, "change_in_the_resistance_on_every_other_k_point_percent": 5.3}, "PBEsol": {"specific_resistance_fOhm_m2": 0.244, "conductance_per_fOhm_m2": 0.8763, "perfect_crystal's_ballistic_conductance_per_fOhm_m2": 1.11, "percent_of_channels_reflected": 21.4, "change_in_the_resistance_on_every_other_k_point_percent": 5.7}, "LAK": {"specific_resistance_fOhm_m2": 0.289, "conductance_per_fOhm_m2": 0.8446, "perfect_crystal's_ballistic_conductance_per_fOhm_m2": 1.12, "percent_of_channels_reflected": 24.4, "change_in_the_resistance_on_every_other_k_point_percent": 3.9}}, "range_across_methods_as_percent_of_their_mean": 16.8, "what_it_adds_to_a_via_of_10_by_10_nm_in_r²SCAN_ohm": 2.68}, "adhesion": {"the weakest cut": {"work_of_separation_J_m2": {"r²SCAN": 1.81, "PBEsol": 2.08, "RPBE": 1.16}, "H_atoms_on_each_half": {"lower": 3, "upper": 5}, "outer_layers_of_each_relaxed_half_ending_at_its_face": {"lower": "12 Cu / 12 Cu / 3 H", "upper": "12 Cu / 11 Cu / 5 H"}, "work_functions_of_the_parted_faces_in_r²SCAN_eV": {"lower half": 4.85, "upper half": 4.89}}}, "other_low_forms": [{"r²SCAN_energy_over_the_given_form_J_m2": 0.04, "the_conductor's_atoms_at_the_join_beyond_two_perfect_faces": 0, "r²SCAN_specific_resistance_fOhm_m2": 0.201}, {"r²SCAN_energy_over_the_given_form_J_m2": 0.05, "the_conductor's_atoms_at_the_join_beyond_two_perfect_faces": 0, "r²SCAN_specific_resistance_fOhm_m2": 0.226}], "bonds_and_charges_in_r²SCAN": {"H": {"its_atoms": {"H": {"atoms": 8, "mean_bader_charge_e": -0.28}}, "their_neighbours": {"H-H": {"shortest_A": 2.52}, "H-Cu": {"shortest_A": 1.76, "within_1.96_A": {"for_each_atom": 5.4, "mean_A": 1.83}}}, "the_leads'_atoms_within_its_range_of_heights": {"Cu": {"atoms": 23, "mean_bader_charge_e": 0.08}}, "the_leads'_atoms_that_it_touches_beyond_that_range": {"Cu": {"atoms": 8, "mean_bader_charge_e": 0.06}}}, "the leads' deeper relaxed planes": {"lower Cu": {"Cu": {"atoms": 21, "mean_bader_charge_e": 0.0}}, "upper Cu": {"Cu": {"atoms": 19, "mean_bader_charge_e": 0.0}}}, "net_bader_charge_e_per_nm2": {"H": -3.4}}, "notes": ["From the bottom up, the repeat's layers of atoms around the H are 12 Cu / 12 Cu / 1 H / 12 Cu / 5 H / 11 Cu / 2 H / 12 Cu / 12 Cu, with 2.1, 1.1, 1.0, 1.1, 1.1, 1.1, 1.0 and 2.1 Å between their mean heights. The plane there that the fewest bonds between the leads' atoms cross has 88% as many as in the lower crystal, counting a bond as fading from 2.6 to 2.91 Å."], "structure": {"about": "The relaxed slab. Its first 24 atoms and its next 24 are perfect crystal, which the lower and the upper lead continue.", "cell_A": [[8.7588, 0.0, 0.0], [-4.3794, 7.5854, 0.0], [0.0, 0.0, 32.0]], "atoms_A": [["Cu", -2.92, 5.057, 8.564], ["Cu", 1.46, 0.0, 8.564], ["Cu", 1.46, 2.528, 8.564], ["Cu", 1.46, 5.057, 8.564], ["Cu", 5.839, 0.0, 8.564], ["Cu", 5.839, 2.528, 8.564], ["Cu", -0.73, 3.793, 8.564], ["Cu", -0.73, 6.321, 8.564], ["Cu", 3.65, 1.264, 8.564], ["Cu", 3.65, 3.793, 8.564], ["Cu", 3.65, 6.321, 8.564], ["Cu", -0.73, 1.264, 8.564], ["Cu", -3.65, 6.321, 6.5], ["Cu", 0.73, 1.264, 6.5], ["Cu", 0.73, 3.793, 6.5], ["Cu", 0.73, 6.321, 6.5], ["Cu", 5.109, 1.264, 6.5], ["Cu", 5.109, 3.793, 6.5], ["Cu", -1.46, 5.057, 6.5], ["Cu", 2.92, 0.0, 6.5], ["Cu", 2.92, 2.528, 6.5], ["Cu", 2.92, 5.057, 6.5], ["Cu", 7.299, 0.0, 6.5], ["Cu", -1.46, 2.528, 6.5], ["Cu", 2.205, 6.323, 23.15], ["Cu", 6.585, 1.266, 23.15], ["Cu", -2.174, 3.795, 23.15], ["Cu", -2.174, 6.323, 23.15], ["Cu", 2.205, 1.266, 23.15], ["Cu", 2.205, 3.795, 23.15], ["Cu", 4.395, 5.059, 23.15], ["Cu", 0.015, 0.002, 23.15], ["Cu", 0.015, 2.531, 23.15], ["Cu", 0.015, 5.059, 23.15], ["Cu", 4.395, 0.002, 23.15], ["Cu", 4.395, 2.531, 23.15], ["Cu", 2.935, 5.059, 25.214], ["Cu", 7.314, 0.002, 25.214], ["Cu", -1.444, 2.531, 25.214], ["Cu", -1.444, 5.059, 25.214], ["Cu", 2.935, 0.002, 25.214], ["Cu", 2.935, 2.531, 25.214], ["Cu", 5.125, 3.795, 25.214], ["Cu", -3.634, 6.323, 25.214], ["Cu", 0.745, 1.266, 25.214], ["Cu", 0.745, 3.795, 25.214], ["Cu", 0.745, 6.323, 25.214], ["Cu", 5.125, 1.266, 25.214], ["Cu", -0.698, 1.239, 14.808], ["Cu", -0.714, 3.813, 14.731], ["Cu", -0.729, 6.348, 14.751], ["Cu", 3.629, 1.274, 14.816], ["Cu", 3.674, 3.786, 14.799], ["Cu", 3.659, 6.302, 14.783], ["Cu", 1.475, 0.049, 14.781], ["Cu", 1.477, 2.537, 14.786], ["Cu", 1.503, 5.051, 14.776], ["Cu", 1.458, 7.553, 14.81], ["Cu", 5.786, 2.533, 14.809], ["Cu", -2.903, 5.046, 14.755], ["Cu", -1.441, 2.55, 12.661], ["Cu", -1.448, 5.063, 12.669], ["Cu", 2.928, 0.005, 12.698], ["Cu", 2.933, 2.537, 12.713], ["Cu", 2.936, 5.054, 12.705], ["Cu", 2.945, 7.556, 12.686], ["Cu", 0.75, 1.277, 12.702], ["Cu", 0.745, 3.795, 12.681], ["Cu", 0.734, 6.299, 12.677], ["Cu", 5.084, 1.257, 12.688], ["Cu", 5.119, 3.807, 12.7], ["Cu", -3.628, 6.33, 12.69], ["Cu", -2.188, 3.795, 10.616], ["Cu", -2.183, 6.326, 10.618], ["Cu", 2.2, 1.267, 10.629], ["Cu", 2.2, 3.794, 10.628], ["Cu", 2.197, 6.319, 10.625], ["Cu", 6.574, 1.261, 10.614], ["Cu", 0.011, 2.526, 10.619], ["Cu", 0.005, 5.053, 10.608], ["Cu", 4.387, -0.003, 10.626], ["Cu", 4.388, 2.532, 10.635], ["Cu", 4.384, 5.06, 10.625], ["Cu", 0.009, 0.006, 10.629], ["Cu", 4.367, 2.525, 16.917], ["Cu", 4.35, 5.028, 16.943], ["Cu", 0.002, 0.01, 16.945], ["Cu", 0.051, 2.51, 16.944], ["Cu", 4.388, 0.029, 16.914], ["Cu", 6.567, 1.241, 16.951], ["Cu", 6.528, 3.793, 16.943], ["Cu", -2.176, 6.332, 16.93], ["Cu", 2.202, 1.271, 16.911], ["Cu", 2.209, 3.803, 16.923], ["Cu", 2.203, 6.32, 16.935], ["Cu", 5.124, 1.291, 19.014], ["Cu", 5.096, 3.796, 19.018], ["Cu", 5.102, 6.31, 19.029], ["Cu", 0.751, 1.24, 19.016], ["Cu", 0.761, 3.791, 19.034], ["Cu", 0.76, 6.332, 19.034], ["Cu", 7.303, 0.001, 19.012], ["Cu", -1.448, 2.522, 19.046], ["Cu", -1.464, 5.056, 19.045], ["Cu", 2.927, 0.012, 19.016], ["Cu", 2.915, 2.53, 19.001], ["Cu", 2.911, 5.059, 19.007], ["Cu", 5.85, 0.01, 21.092], ["Cu", 5.848, 2.534, 21.09], ["Cu", -2.915, 5.056, 21.094], ["Cu", 1.471, -0.003, 21.088], ["Cu", 1.469, 2.524, 21.092], ["Cu", 1.466, 5.061, 21.083], ["Cu", 3.655, 6.321, 21.091], ["Cu", -0.719, 1.265, 21.088], ["Cu", -0.717, 3.798, 21.113], ["Cu", -0.72, 6.322, 21.104], ["Cu", 3.657, 1.266, 21.078], ["Cu", 3.656, 3.794, 21.087], ["H", -0.686, 6.324, 17.984], ["H", 6.551, 1.241, 13.756], ["H", 0.773, 3.808, 15.853], ["H", -0.701, 3.789, 17.999], ["H", -1.451, 5.085, 15.831], ["H", 0.751, 6.325, 15.86], ["H", -1.454, 2.543, 15.873], ["H", 5.083, 6.33, 15.866]]}, "run_times": ["r²SCAN relaxation of a bulk crystal, in our DFT code (1 atoms): 4 s on 8 vCPUs (AMD EPYC).", "r²SCAN relaxation of the bulk crystals on their common plane lattice, in our DFT code (1 atoms): 7 s on 8 vCPUs (AMD EPYC).", "search for the stack's forms with the learned potentials PET-MAD-XS and PET-MAD, 4 runs (128 atoms): 1,247 to 1,758 s each on 16 vCPUs (AMD EPYC, Intel Xeon).", "r²SCAN relaxation of the stack, in our DFT code, 13 runs (127 to 128 atoms): 250 to 686 s each on 16 vCPUs (AMD EPYC, Intel Xeon).", "r²SCAN single point of a strained bulk crystal, in our DFT code (1 atoms): 9 s on 16 vCPUs (AMD EPYC).", "r²SCAN single point, in our DFT code, 3 runs (127 to 128 atoms): 1,622 to 2,124 s each on 32 vCPUs (AMD EPYC 9755, Intel Xeon).", "search for the weakest cut with the learned potentials PET-MAD-XS and PET-MAD, 2 runs (127 atoms): 425 to 451 s each on 16 vCPUs (AMD EPYC).", "r²SCAN relaxation of one of the parted halves, in our DFT code, 12 runs (62 to 65 atoms): 70 to 166 s each on 16 vCPUs (AMD EPYC, Intel Xeon).", "r²SCAN single point, in our DFT code, 2 runs (63 to 64 atoms): 1,805 to 2,171 s each on 16 vCPUs (Intel Xeon).", "PBEsol relaxation of a bulk crystal, in our DFT code (1 atoms): 6 s on 8 vCPUs (AMD EPYC).", "PBEsol single point, in our DFT code, 2 runs (63 to 64 atoms): 357 to 421 s each on 16 vCPUs (AMD EPYC).", "RPBE relaxation of a bulk crystal, in our DFT code (1 atoms): 6 s on 8 vCPUs (AMD EPYC).", "RPBE single point, in our DFT code, 2 runs (63 to 64 atoms): 324 to 712 s each on 16 vCPUs (AMD EPYC).", "PBEsol single point, in our DFT code (127 atoms): 29 s on one H100.", "RPBE single point, in our DFT code (127 atoms): 29 s on one H100.", "r²SCAN transmission in our DFT code, 2 runs (247 to 248 atoms): 102 to 111 s each on one H100.", "PBEsol transmission in our DFT code (247 atoms): 96 s on one H100.", "LAK transmission in our DFT code (247 atoms): 153 s on one H100.", "r²SCAN transmission in our DFT code (248 atoms): 2,484 s on 32 vCPUs (AMD EPYC)."]}